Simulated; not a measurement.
{"material": "amorphous Si₀.₉Hf₀.₁O₂ on InGaP₂", "family": "amorphous insulators on silicon, germanium and other cubic channels", "design": {"channel": "InGaP2", "host": "Si", "guest": "Hf", "share": 0.1, "nitrogen": 0}, "what": "one cell of amorphous Si₀.₉Hf₀.₁O₂", "formula": "Hf4O76Si34", "method": "Quenched from the melt with the learned potential PET-MAD, which also gave the vibrations, and relaxed with its cell in r²SCAN (our DFT code). The gap with vibrations is from one snapshot, so its difference from the gap at rest is noisy. A gap is at Γ. It passes over one filled level for every 20 anions, and up to as many empty ones that are spread over fewer than ten atoms. The optical permittivity is from r²SCAN in VASP.", "check_against_measurements": {"summary": "This method failed its check, against internal photoemission from one group on 12 channels and photoemission from seven groups on silicon. Between channels, a change in the insulator's conduction edge over the channel's valence edge was 0.68 eV off (root mean square), where 0.5 was allowed and predicting no change gives 0.70. A change of insulator was 0.69 eV off for electrons, against 0.64, and 0.87 for holes, against 0.92. Without silica, both were about twice as far off as predicting no change. Against internal photoemission, the conduction edges of insulators other than silica lay 0.5 eV too low on silicon, on average, and 0.5 eV too high on germanium. Barriers for holes were 0.7 eV too high on average, and Al₂O₃'s and HfO₂'s on silicon 0.9 to 2.3 eV too high. Nine of the alloy channels weren't compared, SiGe among them. The channel's gap, which the barrier for electrons subtracts, is unchecked, as are the density, the permittivity and the bonds.", "properties": {}}, "caveats": ["By our own rule, a cell is partly crystallised if its cations' strongest Bragg peak is over half a perfect crystal's. Glassy ones have 0.15 to 0.4 of it, and some lie between.", "The hybrid's gaps of these glasses can miss those of real films by about 2 eV either way. Silica's is 9.9 eV against a measured 8.9 (Afanas'ev and Stesmans, 2000)."], "quench_ps": 13.8, "partly_crystallised": false, "density_g_cm3": 2.976, "optical_permittivity_zz": 2.368, "gap_ev": {"r2scan": 5.669, "hse06": 6.816, "dielectric_dependent_pbe0": 9.353, "dielectric_dependent_pbe0_with_vibrations": 9.109}, "cations": {"Hf": {"anions_around": 5.75, "median_bond_angstrom": 2.044}, "Si": {"anions_around": 4.0, "median_bond_angstrom": 1.623}}, "largest_force_left_ev_angstrom": 0.038, "structure_from_learned_potential": {"lattice_angstrom": [[11.798, 0.0, 0.0], [0.0, 11.798, 0.0], [0.0, 0.0, 11.798]], "sites_fractional": [["O", 0.7986, 0.6619, 0.4208], ["O", 0.8845, 0.2769, 0.4479], ["O", 0.9852, 0.6221, 0.9597], ["Si", 0.5331, 0.7965, 0.3545], ["Si", 0.1199, 0.1025, 0.8055], ["O", 0.1554, 0.5998, 0.5787], ["O", 0.7992, 0.1779, 0.2714], ["Si", 0.1496, 0.8619, 0.2198], ["Si", 0.9268, 0.9659, 0.5191], ["O", 0.4121, 0.3362, 0.1346], ["Si", 0.0012, 0.5142, 0.8743], ["O", 0.1697, 0.1031, 0.4626], ["O", 0.8586, 0.7726, 0.0729], ["Si", 0.169, 0.1825, 0.5772], ["Si", 0.4652, 0.8309, 0.9273], ["Si", 0.6694, 0.4797, 0.1582], ["Si", 0.6603, 0.7206, 0.8343], ["O", 0.0549, 0.9193, 0.5125], ["Si", 0.123, 0.6397, 0.7044], ["O", 0.5403, 0.2341, 0.6108], ["O", 0.2698, 0.2748, 0.5728], ["O", 0.4238, 0.8464, 0.4172], ["Si", 0.5362, 0.4927, 0.7867], ["Si", 0.2698, 0.0861, 0.1684], ["O", 0.0142, 0.8685, 0.2051], ["O", 0.4082, 0.8663, 0.0477], ["O", 0.1085, 0.4294, 0.8934], ["Hf", 0.4541, 0.5179, 0.3354], ["O", 0.8955, 0.0535, 0.418], ["Si", 0.9349, 0.1646, 0.6745], ["O", 0.5582, 0.0135, 0.07], ["O", 0.2176, 0.2019, 0.2307], ["O", 0.6822, 0.1788, 0.0899], ["O", 0.4412, 0.4718, 0.6867], ["O", 0.1273, 0.9738, 0.8495], ["Si", 0.9768, 0.3651, 0.3948], ["Si", 0.5843, 0.1175, 0.5508], ["O", 0.1833, 0.7277, 0.1904], ["O", 0.7551, 0.278, 0.9052], ["O", 0.8441, 0.858, 0.5125], ["O", 0.959, 0.8326, 0.8845], ["O", 0.679, 0.3584, 0.222], ["O", 0.6935, 0.1413, 0.4694], ["Si", 0.8041, 0.378, 0.9778], ["O", 0.0321, 0.303, 0.2854], ["O", 0.4819, 0.4971, 0.9145], ["O", 0.664, 0.83, 0.7482], ["O", 0.1918, 0.898, 0.3459], ["O", 0.19, 0.9747, 0.1468], ["O", 0.3793, 0.7435, 0.8677], ["Si", 0.601, 0.1216, 0.9976], ["Si", 0.1743, 0.9645, 0.4646], ["O", 0.3867, 0.0263, 0.2181], ["O", 0.4912, 0.9357, 0.8405], ["O", 0.5835, 0.7605, 0.9428], ["O", 0.8911, 0.4391, 0.8939], ["O", 0.188, 0.1004, 0.6866], ["O", 0.3116, 0.1384, 0.0481], ["O", 0.1067, 0.2924, 0.0669], ["Hf", 0.6767, 0.2296, 0.7699], ["Si", 0.9069, 0.7858, 0.1995], ["O", 0.7103, 0.4699, 0.0273], ["Hf", 0.4174, 0.3604, 0.5663], ["O", 0.4986, 0.2128, 0.9659], ["O", 0.0374, 0.2245, 0.5994], ["O", 0.1701, 0.776, 0.9309], ["O", 0.8999, 0.4716, 0.3576], ["O", 0.6047, 0.6124, 0.7709], ["O", 0.2813, 0.9374, 0.5459], ["O", 0.1761, 0.2033, 0.8779], ["O", 0.7428, 0.5704, 0.2282], ["O", 0.5247, 0.6604, 0.365], ["Si", 0.2014, 0.5931, 0.2324], ["Si", 0.7565, 0.2562, 0.1705], ["Si", 0.8155, 0.1642, 0.4055], ["Si", 0.5687, 0.9264, 0.7255], ["O", 0.8163, 0.2298, 0.6782], ["O", 0.5091, 0.396, 0.4311], ["Si", 0.4711, 0.9419, 0.1458], ["Si", 0.1772, 0.5196, 0.4698], ["O", 0.3117, 0.4814, 0.4582], ["Si", 0.3858, 0.2515, 0.0309], ["O", 0.4797, 0.8799, 0.6314], ["Si", 0.8468, 0.5874, 0.3156], ["O", 0.8119, 0.8365, 0.2845], ["O", 0.1665, 0.4561, 0.1962], ["O", 0.3375, 0.5709, 0.22], ["Si", 0.4154, 0.9308, 0.5231], ["O", 0.9891, 0.1445, 0.7991], ["O", 0.2267, 0.61, 0.7891], ["Si", 0.0889, 0.843, 0.8428], ["O", 0.8541, 0.3205, 0.0952], ["O", 0.6182, 0.3858, 0.7724], ["O", 0.1561, 0.601, 0.3613], ["O", 0.6446, 0.8332, 0.4252], ["O", 0.5372, 0.5191, 0.1704], ["O", 0.7863, 0.6907, 0.8777], ["O", 0.0837, 0.4162, 0.468], ["Si", 0.8966, 0.7289, 0.9489], ["O", 0.9417, 0.6608, 0.2477], ["O", 0.0136, 0.5662, 0.7474], ["O", 0.651, 0.0942, 0.8753], ["Si", 0.1362, 0.316, 0.1984], ["Si", 0.2637, 0.6795, 0.902], ["Hf", 0.3995, 0.4915, 0.0558], ["O", 0.3046, 0.348, 0.962], ["O", 0.0992, 0.776, 0.7203], ["O", 0.2764, 0.5946, 0.0073], ["Si", 0.7755, 0.7976, 0.412], ["O", 0.9093, 0.0349, 0.6342], ["O", 0.6226, 0.0425, 0.6647], ["O", 0.4793, 0.0511, 0.4915], ["O", 0.5341, 0.8526, 0.2292], ["Si", 0.1668, 0.3193, 0.9471]]}, "structure_after_r2scan": {"lattice_angstrom": [[12.017, 0.116, 0.306], [0.116, 11.061, -0.235], [0.306, -0.235, 12.125]], "sites_fractional": [["O", 0.8228, 0.6642, 0.4128], ["O", 0.8759, 0.3009, 0.4602], ["O", 0.9673, 0.6261, 0.9528], ["Si", 0.5322, 0.7598, 0.3545], ["Si", 0.13, 0.112, 0.8017], ["O", 0.1672, 0.5861, 0.5799], ["O", 0.7792, 0.2045, 0.2954], ["Si", 0.1413, 0.8675, 0.2125], ["Si", 0.9229, 0.9734, 0.5193], ["O", 0.4243, 0.3505, 0.1516], ["Si", 0.013, 0.5045, 0.8847], ["O", 0.1626, 0.1155, 0.4652], ["O", 0.8497, 0.7961, 0.0694], ["Si", 0.1607, 0.2003, 0.579], ["Si", 0.459, 0.8346, 0.9267], ["Si", 0.673, 0.5077, 0.1454], ["Si", 0.6589, 0.7191, 0.8238], ["O", 0.0483, 0.9177, 0.499], ["Si", 0.1331, 0.6222, 0.7063], ["O", 0.4877, 0.2304, 0.5935], ["O", 0.2485, 0.3063, 0.5752], ["O", 0.4277, 0.8053, 0.4346], ["Si", 0.5386, 0.4817, 0.7712], ["Si", 0.2792, 0.0789, 0.1733], ["O", 0.0098, 0.8855, 0.1957], ["O", 0.4091, 0.8535, 0.0535], ["O", 0.1277, 0.4432, 0.9262], ["Hf", 0.4489, 0.4708, 0.3006], ["O", 0.8906, 0.0711, 0.4293], ["Si", 0.9411, 0.1732, 0.6878], ["O", 0.5646, 0.9926, 0.0855], ["O", 0.2293, 0.2032, 0.2387], ["O", 0.6991, 0.1537, 0.1092], ["O", 0.454, 0.4839, 0.6707], ["O", 0.1375, 0.9755, 0.8391], ["Si", 0.9713, 0.3675, 0.3858], ["Si", 0.5681, 0.1201, 0.5544], ["O", 0.1727, 0.7251, 0.183], ["O", 0.7383, 0.2912, 0.9261], ["O", 0.8274, 0.8733, 0.5104], ["O", 0.9573, 0.8498, 0.8857], ["O", 0.6619, 0.3747, 0.201], ["O", 0.687, 0.1564, 0.4934], ["Si", 0.8186, 0.3771, 0.9897], ["O", 0.0305, 0.2792, 0.2884], ["O", 0.4806, 0.4972, 0.8961], ["O", 0.6431, 0.8278, 0.7369], ["O", 0.1842, 0.9086, 0.333], ["O", 0.1952, 0.9736, 0.1378], ["O", 0.3713, 0.759, 0.858], ["Si", 0.6179, 0.1026, 0.0184], ["Si", 0.1688, 0.968, 0.4567], ["O", 0.3856, 0.0129, 0.2272], ["O", 0.4836, 0.9513, 0.8507], ["O", 0.573, 0.7536, 0.9295], ["O", 0.9211, 0.4041, 0.9054], ["O", 0.189, 0.113, 0.6796], ["O", 0.3326, 0.1318, 0.06], ["O", 0.1203, 0.278, 0.0762], ["Hf", 0.6864, 0.2098, 0.7958], ["Si", 0.9021, 0.8022, 0.1898], ["O", 0.7475, 0.5002, 0.0303], ["Hf", 0.4023, 0.3734, 0.552], ["O", 0.5222, 0.2089, 0.9939], ["O", 0.0306, 0.2424, 0.6082], ["O", 0.1584, 0.7707, 0.9257], ["O", 0.9014, 0.4624, 0.318], ["O", 0.6284, 0.5917, 0.7643], ["O", 0.2766, 0.9365, 0.5266], ["O", 0.1936, 0.2076, 0.8782], ["O", 0.736, 0.5917, 0.2324], ["O", 0.5252, 0.6151, 0.3488], ["Si", 0.2022, 0.5959, 0.2376], ["Si", 0.751, 0.2602, 0.1805], ["Si", 0.8037, 0.1838, 0.4225], ["Si", 0.5465, 0.9309, 0.7283], ["O", 0.8208, 0.2361, 0.7044], ["O", 0.4952, 0.3658, 0.4122], ["Si", 0.4725, 0.92, 0.1553], ["Si", 0.1767, 0.5215, 0.4582], ["O", 0.3054, 0.4713, 0.4283], ["Si", 0.4043, 0.2513, 0.0521], ["O", 0.4523, 0.8877, 0.6449], ["Si", 0.8508, 0.5915, 0.2966], ["O", 0.8129, 0.8525, 0.2868], ["O", 0.1585, 0.4545, 0.2103], ["O", 0.3349, 0.5718, 0.2119], ["Si", 0.4104, 0.916, 0.5233], ["O", 0.0008, 0.1573, 0.8037], ["O", 0.2383, 0.6014, 0.7824], ["Si", 0.0856, 0.8434, 0.8405], ["O", 0.8534, 0.315, 0.1045], ["O", 0.5981, 0.3497, 0.7624], ["O", 0.1601, 0.6218, 0.3659], ["O", 0.6415, 0.8062, 0.4159], ["O", 0.5452, 0.5485, 0.1331], ["O", 0.7824, 0.7149, 0.8699], ["O", 0.0726, 0.4282, 0.451], ["Si", 0.886, 0.7454, 0.9448], ["O", 0.9391, 0.6654, 0.221], ["O", 0.0348, 0.5364, 0.756], ["O", 0.6723, 0.068, 0.8981], ["Si", 0.1357, 0.3072, 0.2065], ["Si", 0.2642, 0.6819, 0.8927], ["Hf", 0.4104, 0.5098, 0.0427], ["O", 0.3202, 0.3464, 0.9856], ["O", 0.0957, 0.7651, 0.7225], ["O", 0.2867, 0.6073, 0.9997], ["Si", 0.7749, 0.8018, 0.4077], ["O", 0.9181, 0.0362, 0.6411], ["O", 0.6003, 0.0575, 0.6765], ["O", 0.4942, 0.0246, 0.4851], ["O", 0.5243, 0.8239, 0.2359], ["Si", 0.1845, 0.3202, 0.9646]]}, "run_times": ["r²SCAN and HSE06 on the channel's crystal in our DFT code (8 atoms): 85 s on 16 vCPUs (Intel Xeon).", "melt, quench and vibrations of the glass with PET-MAD, 6 runs (114 atoms): 2,569 to 2,647 s each on 4 vCPUs (AMD EPYC).", "r²SCAN relaxation of the glass in our DFT code, 6 runs (114 atoms): 123 to 323 s each on 16 vCPUs (AMD EPYC, Intel Xeon).", "levels of the glass in our DFT code, once with HSE06 and twice with dielectric-dependent PBE0, 6 runs (114 atoms): 223 to 369 s each on 16 vCPUs (AMD EPYC, Intel Xeon).", "melt and quench of the insulator on the channel with PET-MAD, 10 runs (244 atoms): 662 to 1,452 s each on 16 vCPUs (AMD EPYC, Intel Xeon).", "r²SCAN relaxation of the stack in our DFT code, 10 runs (244 atoms): 157 to 298 s each on 16 vCPUs (AMD EPYC)."]}